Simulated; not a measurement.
{"series": "Loss of OMe2 from MBr3(OMe2) as a neutral molecule, in the gas", "what_changes": "the central atom, M", "about": "These values are gathered from the members' own records, and the series may have further members that aren't given here. A pair of members is compared in the methods that have both. The methods disagree on it if two put it in opposite orders, each by more than any stated margin, and it's otherwise too close to tell if one is within that margin. Signs are counted likewise. A percentage is null where the mean size is within the margin. Agreement between methods doesn't show that they're right.", "quantities": [{"quantity": "the reaction's enthalpy at 298 K, in kJ/mol", "methods_and_checks": ["Single points, in Gaussian bases, on PBE0-D3(BJ) structures, with shared vibrational and spin–orbit terms. CCSD(T) is in a triple-zeta basis, with MP2's correction to quadruple zeta. A member may never have been made. The check that follows covers only the members that are marked as within it. On 25 measured binding enthalpies of neutral ligands (mostly CO on transition metals, and amines and ethers on group 13), ωB97M-V is off by a mean of 13 kJ/mol (12%), and misses the marks that were set beforehand."], "members": [{"member": "BBr3(OMe2)", "note": "It's within the check.", "ωB97M-V": 60.0, "PBE0-D3(BJ)": 52.5, "r²SCAN-D4": 48.0, "ωB97M(2)": 61.7, "CCSD(T)": 63.2}, {"member": "AlBr3(OMe2)", "note": "It's within the check.", "ωB97M-V": 131.5, "PBE0-D3(BJ)": 125.3, "r²SCAN-D4": 126.0, "ωB97M(2)": 131.5, "CCSD(T)": 134.5}, {"member": "GaBr3(OMe2)", "note": "It's within the check.", "ωB97M-V": 94.4, "PBE0-D3(BJ)": 87.2, "r²SCAN-D4": 90.2, "ωB97M(2)": 97.1, "CCSD(T)": 99.2}, {"member": "InBr3(OMe2)", "note": "It's within the check.", "ωB97M-V": 92.4, "PBE0-D3(BJ)": 84.1, "r²SCAN-D4": 87.9, "ωB97M(2)": 94.5, "CCSD(T)": 95.7}], "agreement": {"margin": 4.0, "all methods": {"on_each_member's_sign": {"agree": 4, "disagree": 0}, "on_each_pair's_order": {"agree": 5, "disagree": 0, "too_close_to_tell": 1}}, "PBE0-D3(BJ) against ωB97M-V": {"on_each_member's_sign": {"agree": 4, "disagree": 0}, "on_each_pair's_order": {"agree": 5, "disagree": 0, "too_close_to_tell": 1}, "mean_difference": -7.3, "mean_absolute_difference_as_percent_of_the_mean_size": 7.7, "mean_absolute_difference_in_changes_between_members_as_percent_of_their_mean_size": 3.0}, "r²SCAN-D4 against ωB97M-V": {"on_each_member's_sign": {"agree": 4, "disagree": 0}, "on_each_pair's_order": {"agree": 5, "disagree": 0, "too_close_to_tell": 1}, "mean_difference": -6.55, "mean_absolute_difference_as_percent_of_the_mean_size": 6.9, "mean_absolute_difference_in_changes_between_members_as_percent_of_their_mean_size": 11.3}, "ωB97M(2) against ωB97M-V": {"on_each_member's_sign": {"agree": 4, "disagree": 0}, "on_each_pair's_order": {"agree": 5, "disagree": 0, "too_close_to_tell": 1}, "mean_difference": 1.62, "mean_absolute_difference_as_percent_of_the_mean_size": 1.7, "mean_absolute_difference_in_changes_between_members_as_percent_of_their_mean_size": 3.9}, "CCSD(T) against ωB97M-V": {"on_each_member's_sign": {"agree": 4, "disagree": 0}, "on_each_pair's_order": {"agree": 5, "disagree": 0, "too_close_to_tell": 1}, "mean_difference": 3.57, "mean_absolute_difference_as_percent_of_the_mean_size": 3.8, "mean_absolute_difference_in_changes_between_members_as_percent_of_their_mean_size": 2.5}}}, {"quantity": "the length of the bond that breaks, in Å", "methods_and_checks": ["Relaxed in PBE0-D3(BJ), in the DFT code. On 33 measured gas-phase bond lengths, PBE0-D3(BJ) is off by a mean of 0.009 Å (0.5%), and passes the marks that were set beforehand."], "members": [{"member": "BBr3(OMe2)", "PBE0-D3(BJ)": 1.592}, {"member": "AlBr3(OMe2)", "PBE0-D3(BJ)": 1.92}, {"member": "GaBr3(OMe2)", "PBE0-D3(BJ)": 2.053}, {"member": "InBr3(OMe2)", "PBE0-D3(BJ)": 2.276}]}]}